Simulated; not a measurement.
{"formula": "Si3N4", "space_group": "Fd-3m", "property": "sound speeds, the Debye temperature, and rough estimates of the thermal conductivity", "method": {"name": "Christoffel's equation for sound, starting from the crystal as relaxed in LAK", "program": "VASP 6.6.1", "run_in": "LAK", "by_quantity": ["Debye temperature, longitudinal speed of sound, transverse speed of sound: LAK, from the elastic constants"], "in_general": "The elastic constants, from strained cells in the ground state's own method, give the speeds and the Debye temperature. Cahill's model gives the conductivity of a glass, and Slack's formula a rough one for the crystal, with no scattering calculated and the anharmonicity guessed from Poisson's ratio. In our test on 51 measured crystals, with r²SCAN's elastic constants, Slack's was typically off by a factor of 2.6, either way. The ground state's own program gives the stresses. Our own scripts fit the elastic constants to them, and apply the published formulas."}, "structure": {"origin_choice": 2, "cell": {"a": 7.737}, "sites": [["Si", "8a", 0.125, 0.125, 0.125], ["Si", "16d", 0.5, 0.5, 0.5], ["N", "32e", 0.2574, 0.2574, 0.2574]], "relaxed_in": "LAK", "starting_structure": "a calculated one from the Open Quantum Materials Database"}, "values": {"longitudinal_sound_speed_of_a_polycrystal_in_km/s": 13.06, "shear_sound_speed_of_a_polycrystal_in_km/s": 8.31, "Debye_mean_of_the_sound_speeds_in_km/s": 9.03, "highest_sound_speed_in_any_direction_in_km/s": 14.15, "lowest_sound_speed_in_any_direction_in_km/s": 6.75, "acoustic_impedance_of_a_polycrystal_in_MRayl": 52.6, "Debye_temperature_from_the_elastic_constants_in_K": 1330, "least_lattice_thermal_conductivity_at_300_K_by_Cahill's_model_in_W/(m_K)": 1.83, "lattice_thermal_conductivity_at_300_K_by_Slack's_formula_in_W/(m_K)": 139.6}, "notes_on_the_results": {"notes": ["Sound, from the elastic constants by VASP's LAK: in a polycrystal 13.06 km/s lengthwise and 8.31 in shear, from a bulk modulus of 316 GPa, a shear modulus of 278 GPa and a density of 4.02 g/cm³. Its acoustic impedance is 52.6 MRayl.", "The three waves' speeds in km/s are 11.80, 9.55 and 9.55 along a. Over all directions they range from 6.75 to 14.15.", "Debye temperature: 1330 K, from a mean speed of 9.03 km/s, which is over the single crystal's directions and weights the slowest waves most.", "Cahill's model gives 1.83 W/(m K) at 300 K for the conductivity that its lattice would have as a glass, which is roughly the least that it could have.", "Slack's formula gives 140 W/(m K) at 300 K, for 14 atoms in the primitive cell and a Grüneisen parameter of 1.15, which is only guessed from Poisson's ratio, 0.16. No scattering of phonons was calculated."]}, "run_times": {"this_calculation": ["The learned potential PET-OMat, finite-difference Hessian to precondition DFT's relaxation, 2 runs (14 atoms): 8 to 9 s each on 4 vCPUs (AMD EPYC).", "VASP, LAK relaxation in a fixed cell for the elastic constants, 2 runs (14 atoms, 6×6×6 k-mesh, 3 steps): 95 s each on 16 vCPUs (AMD EPYC).", "Together these used 52 vCPU-minutes."]}}